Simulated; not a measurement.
{"formula": "CrV2S4", "space_group": "C2/m", "property": "surface energy and work function", "of": {"face": "(2 0 -1)", "termination": "S, with VS at 0.38 Å beneath it as cut"}, "method": {"name": "r²SCAN on a slab", "program": "dft", "known_error": "In our r²SCAN tests on four faces of Fe and Ni, work functions were 0.25 to 1.0 eV too low, and Fe's mean surface energy matched measurement; other magnets' are untested."}, "notes": ["The slab was started in the crystal's magnetic order, and no other was tried at the face.", "The surface stress is rough: in our test on one face of a metal, it went from 0.8 to 1.9 N/m with the mesh and the thickness.", "The moments are sizes, for each element's outermost atoms, however deep those lie. Each is within a sphere whose radius is about 0.4 of its atom's shortest bond, so a change in that bond at the face changes the value by that alone.", "The cut breaks 9.1 V–S (2.53 Å) bonds per nm², for the two new faces together.", "The slab is bare and stoichiometric. A learned potential (PET-OMat) chose its cut and starting positions, from which r²SCAN relaxed it. A reconstruction may have been missed, and no other thickness was tried.", "The remaining notes are on the crystal's structure and ground state.", "r²SCAN can give a metal moments that are too large, or that the real one lacks, and can choose the wrong order."], "caution": "The crystal's structure or ground state is in some doubt; see the notes after the results.", "structure": {"cell": {"a": 12.551, "b": 3.399, "c": 6.001, "beta": 116.35}, "sites": [["Cr", "2a", 0, 0, 0], ["V", "4i", 0.2615, 0, 0.2997], ["S", "4i", 0.1137, 0, 0.4436], ["S", "4i", 0.3672, 0, 0.0262]], "relaxed_in": "r²SCAN", "starting_structure": "a calculated one from the Materials Project", "slab": {"atoms": 42, "thickness_A": 15.6, "surface_cell": {"a": 6.8, "b": 6.68, "gamma": 75.7}}}, "values": {"surface_energy_J_per_m2": 0.44, "work_function_eV": 4.8, "tensile_surface_stress_averaged_over_directions_N_per_m": 1.2, "outer_atoms_move_out_from_slab_middle_A": {"S": 0.02}, "moment_within_spheres_of_topmost_atoms_μB": {"V": 1.65, "Cr": 2.69}, "their_moment_within_spheres_in_the_crystal_μB": {"V": 1.74, "Cr": 2.66}}, "ground_state": {"method": "r²SCAN", "program": "dft", "energy_above_hull_meV_per_atom": 16, "magnetic_order": "antiferromagnetic"}, "notes_on_the_results": {"notes": ["The remaining notes are on the crystal's structure and ground state.", "In its magnetic order, a distortion strains the crystal by up to 0.5% and shifts atoms by up to 0.02 Å, which is averaged out in the structure that is given.", "The ground state's bands, in r²SCAN, touch or overlap only slightly, and that functional can close a real gap."]}, "run_times": {"this_property": ["The learned potential PET-OMat, first guess at the structure, which DFT may not use (14 atoms): 12 s on 4 vCPUs (AMD EPYC).", "The learned potential PET-OMat, screening and relaxations of candidate slabs, 4 runs: from 76 s (at most 96 atoms, 1 face) to 4.5 min (at most 96 atoms, 13 faces) on 16 vCPUs (AMD EPYC), summing to 11 min.", "r²SCAN relaxation in a fixed cell, 4 runs (spin-polarised, cell with vacuum): from 71 s (56 atoms, 18 k-points, 6 steps) to 2.5 min (28 atoms, 36 k-points, 6 steps) on 16 vCPUs (AMD EPYC), summing to 6.4 min.", "r²SCAN single point, 8 runs (spin-polarised): from 41 s (14 atoms, 864 k-points) to 2.1 min (28 atoms, 81 k-points, cell with vacuum) on 16 vCPUs (AMD EPYC), summing to 10 min.", "r²SCAN single point with band energies, 3 runs (spin-polarised, cell with vacuum): from 1.8 min (42 atoms, 72 k-points, bands at 20 k-points) to 4.6 min (56 atoms, 40 k-points, bands at 17 k-points) on 16 vCPUs (AMD EPYC), summing to 9.3 min.", "Together these used 9.9 vCPU-hours.", "These runs were for 4 cuts of its faces together."]}}